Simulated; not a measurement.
{"formula": "Ca4Rh", "space_group": "Pm-3m", "property": "plasma frequency and Fermi velocity", "method": {"name": "r²SCAN", "program": "The DFT code and BoltzTraP2 26.3.1", "known_error": "In our tests on 28 metals, its plasma frequencies missed the measured ones by 13% in the median and were mostly too high, most of all in the magnets Fe and FeSn, at 1.7 and 2.6 times the measured."}, "notes": ["BoltzTraP2 interpolated the bands from 140 irreducible k-points. The sums over the Fermi surface are at 300 K, without spin–orbit coupling. The plasma frequency is Drude's, unscreened. All electrons are taken to have one mean free path λ, which isn't calculated. Correlations that make electrons heavier are left out."], "caution": "The crystal's structure or ground state is in some doubt; see the notes after the results.", "values": {"plasma_frequency_eV": 3.71, "rms_fermi_velocity_1e5_m_per_s": 4.98, "resistivity_times_mean_free_path_1e-16_ohm_m2": 19.0}, "structure": {"cell": {"a": 5.59}, "sites": [["Ca", "1a", 0, 0, 0], ["Ca", "3c", 0, 0.5, 0.5], ["Rh", "1b", 0.5, 0.5, 0.5]], "relaxed_in": "r²SCAN", "starting_structure": "a calculated one from the Alexandria database"}, "ground_state": {"method": "r²SCAN", "program": "dft", "energy_above_hull_meV_per_atom": 56, "magnetic_order": "none"}, "notes_on_the_results": {"notes": ["On their own k-mesh, these sums have 0.74 states per eV and atom at the Fermi level.", "The remaining notes are on the crystal's structure and ground state.", "Another structure of this formula, one from Alexandria in space group Cmce, lies 27 meV per atom below the crystal."]}, "run_times": {"this_property": ["r²SCAN single point with band energies, 3 runs (5 atoms, 256 k-points): from 8 s (bands at 60 k-points) to 15 s (bands at 140 k-points) on 4 vCPUs (Intel Xeon), summing to 32 s.", "r²SCAN single point with band energies, 2 runs (5 atoms, 256 k-points, bands at 320 k-points): 5 to 6 s each on 16 vCPUs (Intel Xeon).", "BoltzTraP2, band interpolation and Boltzmann transport, 3 runs (5 atoms, 3 bands): from 3 s (60 irreducible k-points) to 6 s (140 irreducible k-points) on 4 vCPUs (Intel Xeon), summing to 13 s.", "Together these used 5.9 vCPU-minutes."]}}